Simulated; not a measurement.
{"molecule": "ZrCl3(OAc)", "what": "The cross section and rate for the ionisation of (acetato)trichlorozirconium by electrons, with its polarisability, in the gas", "formula": "C2H3Cl3O2Zr", "ligands": {"OAc": "acetato"}, "about": "Each species is calculated as one molecule in vacuum, in its lowest form found. Molecules are chosen to fill series, and some have never been made.", "series": ["The ions of MCl3(OAc), in the gas", "The ions of ZrCl3X, in the gas"], "method": {"structure": "The lowest form found of the neutral, a singlet, from starts that the learned potential OrbMol-v2 proposed. It was relaxed in ωB97X-D3(BJ), in PySCF.", "cross_section": "The binary-encounter-Bethe (BEB) model of Kim and Rudd (Phys. Rev. A 50, 3954), a formula with no fitted constant, on the binding and kinetic energies of Hartree–Fock orbitals from PySCF 2.15.1. Those are in def2-TZVP. The level with the largest share (90%) of the orbital that ωB97X-D3(BJ)'s ion lacks is moved to ωB97M-V's vertical ionisation energy, as is any that lies above that, and the others keep Hartree–Fock's energies, which are often too deep. The rates depend strongly on those levels, so they're rougher than the peak. It's the total over all the ions that a collision gives, but leaves out excitation followed by autoionisation. Orbitals of like energies are listed together. Atoms beyond Ne have that basis uncontracted, and SBKJC core potentials, after Huo and Kim (Chem. Phys. Lett. 319, 576). Ionisation from those cores is left out.", "on_G₀W₀'s_levels": "The same sum, on ωB97X-D3(BJ)'s orbitals in that basis, with their binding energies from PySCF's G₀W₀ (density-fitted, by analytic continuation), and with no level moved. Each estimates a band of the photoelectron spectrum, without spin–orbit coupling, though beyond about 20 eV a real band often breaks up into satellites. Levels that DFT puts deeper than 40 eV only keep DFT's energies, and are marked so. A level's make-up is Löwdin's, in the free atoms' orbitals.", "dipole_and_polarisability": "ωB97M-V without its VV10 term, in PySCF, with all electrons in x2c-TZVPPall and diffuse functions. The polarisability is the electronic part alone, from the dipole in small static fields."}, "checks_against_measurements": ["On 1 measured peak cross section of a transition metal's compound, BEB on Hartree–Fock's levels is off by 0.30 Å² (2.0%), but that is too few to judge. BEB on G₀W₀'s levels is off by 9.7%.", "The rates, and the cross sections away from the peak, aren't checked.", "On 23 measured first photoelectron bands of transition metals' compounds (mostly closed shells), G₀W₀ is off by a mean of 0.25 eV (2.6%) and at most 0.7 eV, which passes the limit of 5% that was set beforehand. Their deeper levels aren't checked.", "On 16 measured polarisabilities (of hydrides, halides, three metallocenes and OsO4), ωB97M-V is off by a mean of 0.31 Å³ (3.6%), which passes the limit of 6% that was set beforehand, as do its trends. It had no case like this one, so this counts as unchecked."], "vertical_ionisation_energy_eV": {"ωB97M-V": 11.34, "PBE0-D3(BJ)": 10.92, "r²SCAN-D4": 10.59, "B2GP-PLYP-D3(BJ)": 11.31, "CCSD(T)": 11.4}, "Hartree–Fock_orbitals_[binding_eV,kinetic_eV,electrons]": [[12.3, 23.8, 2, "moved to the ionisation energy"], [12.4, 24.0, 2], [12.8, 23.6, 2], [13.3, 24.3, 4], [13.4, 29.6, 2], [13.5, 34.8, 2], [13.9, 34.8, 2], [14.3, 28.3, 2], [14.6, 44.7, 2], [14.9, 56.5, 2], [15.0, 49.5, 2], [16.2, 33.5, 2], [16.6, 33.3, 2], [18.9, 39.5, 2], [19.7, 47.1, 2], [20.0, 55.6, 2], [22.2, 61.5, 2], [28.8, 34.0, 2], [28.9, 21.4, 2], [29.3, 16.2, 4], [37.4, 77.2, 2], [40.4, 66.0, 2], [44.2, 41.2, 6], [71.5, 27.9, 2], [309.1, 436.0, 4], [560.8, 794.4, 4]], "BEB_cross_section_Å²": {"12 eV": 0.0747, "15 eV": 1.42, "20 eV": 5.48, "30 eV": 11.5, "50 eV": 16.9, "70 eV": 18.3, "100 eV": 18.2, "200 eV": 14.8, "500 eV": 8.83, "1000 eV": 5.39}, "its_peak": {"eV": 80, "Å²": 18.5}, "BEB_rate_coefficient_for_Maxwellian_electrons_m³_per_s": {"kT = 2 eV": {"value": 2e-16, "with_the_methods'_highest_and_lowest_ionisation_energies": [1.9e-16, 2.3e-16]}, "kT = 3 eV": {"value": 2.2e-15, "with_the_methods'_highest_and_lowest_ionisation_energies": [2.2e-15, 2.4e-15]}, "kT = 5 eV": {"value": 1.8e-14, "with_the_methods'_highest_and_lowest_ionisation_energies": [1.8e-14, 1.9e-14]}, "kT = 10 eV": {"value": 1.1e-13, "with_the_methods'_highest_and_lowest_ionisation_energies": [1.1e-13, 1.1e-13]}}, "on_G₀W₀'s_levels": {"G₀W₀_levels_[binding_eV,kinetic_eV,electrons,make-up]": [[11.6, 25.1, 4, "96% Cl 3p"], [12.0, 24.8, 2, "95% Cl 3p"], [12.1, 47.4, 2, "48% Cl 3p, 47% O 2p"], [12.3, 46.2, 2, "54% O 2p, 41% Cl 3p"], [12.4, 28.6, 4, "78% Cl 3p"], [12.8, 30.6, 2, "71% Cl 3p"], [13.0, 45.4, 2, "43% O 2p, 37% Cl 3p"], [13.3, 34.3, 4, "60% Cl 3p"], [13.5, 39.1, 2, "46% Cl 3p, 30% O 2p"], [15.1, 34.8, 2, "45% C 2p, 28% H 1s"], [15.5, 34.5, 2, "51% C 2p, 32% H 1s"], [17.2, 38.9, 2, "46% C 2p, 40% O 2p"], [17.4, 48.7, 2, "42% O 2p, 35% C 2p"], [17.7, 55.1, 2, "58% O 2p"], [19.5, 60.5, 2, "39% O 2p"], [24.3, 18.6, 2, "81% Cl 3s"], [24.5, 16.2, 4, "88% Cl 3s"], [25.2, 37.6, 2, "42% C 2s, 20% H 1s"], [31.4, 78.7, 2, "67% O 2s, 26% C 2p"], [34.4, 67.7, 2, "49% O 2s, 23% C 2s"], [38.9, 40.5, 6, "95% Zr 4p"], [62.9, 27.9, 2, "97% Zr 4s", "DFT's"], [282.7, 435.5, 4, "99% C 1s", "DFT's"], [524.3, 793.8, 4, "100% O 1s", "DFT's"]], "BEB_cross_section_Å²": {"12 eV": 0.093, "15 eV": 2.45, "20 eV": 7.24, "30 eV": 14.1, "50 eV": 19.9, "70 eV": 21.3, "100 eV": 20.9, "200 eV": 16.8, "500 eV": 9.94, "1000 eV": 6.04}, "its_peak": {"eV": 77, "Å²": 21.4}, "BEB_rate_coefficient_for_Maxwellian_electrons_m³_per_s": {"kT = 2 eV": 3.1e-16, "kT = 3 eV": 3.2e-15, "kT = 5 eV": 2.5e-14, "kT = 10 eV": 1.4e-13}, "agreement": "Its first level, at 11.50 eV, is 1% above ωB97M-V's vertical ionisation energy without its spin–orbit shift. Its peak is 16% above that on Hartree–Fock's levels, and its rate at kT = 3 eV is 44% above theirs."}, "in_ωB97M-V": {"dipole_moment_D": 4.52, "mean_polarisability_Å³": 16.5}, "atoms_in_ωB97X-D3(BJ)_Å": "Zr 0.000 0.000 0.000; Cl 1.231 -1.633 -1.098; Cl 1.294 1.397 1.332; Cl -1.233 -1.206 1.575; O -0.001 1.411 -1.700; C -1.265 1.375 -1.752; C -2.042 2.118 -2.782; O -1.856 0.642 -0.882; H -2.972 2.488 -2.351; H -1.444 2.927 -3.197; H -2.295 1.414 -3.580", "run_times": ["ωB97X-D3(BJ) relaxations of a neutral species, with its vibrations, and its single points in four functionals and with spin–orbit coupling, and its ions at that structure, its Hartree–Fock orbitals and its dipole in small fields, in PySCF (11 atoms): 1,494 s on 8 vCPUs (Intel Xeon).", "ωB97X-D3(BJ) single points of a neutral and its cation, with the neutral's Hartree–Fock orbitals and G0W0 levels, in PySCF (11 atoms): 222 s on 8 vCPUs (AMD EPYC)."]}